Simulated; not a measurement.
{"formula": "TlCuPu2Se4", "space_group": "Cmcm", "property": "electric field gradients and quadrupole couplings", "method": {"name": "r²SCAN+rVV10", "program": "dft", "known_error": "In our tests on 74 crystals, none a known magnet or with a U, 83 quadrupole couplings lay typically 10% from the measured ones, but small ones can be far off, and in four salts with nearly degenerate d orbitals Fe's Mössbauer splittings were mostly 1.6 to 3 times too large."}, "notes": ["The gradients are for atoms at rest. Vzz is the tensor's principal value of largest size. A coupling is the size of eQVzz/h, for the isotope's tabulated quadrupole moment Q (Stone, IAEA, INDC(NDS)-0833, 2021). A site's number counts its element's sites in the structure's order.", "Spin–orbit coupling is left out, which can move the gradients at and beside Tl and Pu. In our tests it moved some heavy elements' by next to nothing, and Bi's in Bi₂Se₃ by over half.", "We haven't compared a gradient at Tl with measurement, so the known error doesn't cover it.", "The gradients are those of the magnetic state, whose order, uneven filling of the orbitals or slight distortion can give a site a gradient or an asymmetry that the structure's symmetry forbids. Where it makes a site's atoms differ, the largest is given. An NQR line leaves out the hyperfine field of that order, which would split it.", "The remaining notes are on the crystal's structure and ground state.", "A partly filled 5f shell has several states in r²SCAN, and a calculation can end in one that is up to 0.1 eV per atom above the lowest, with another gap and another ranking of the magnetic orders.", "r²SCAN puts the filled 5f levels of plutonium too high and the empty ones too low, so the real gap may be much wider than r²SCAN's.", "The ground state's band edges weren't searched for again with spin–orbit coupling, so its gap with that may be too wide. The ground state's two gaps alone don't show whether spin–orbit coupling has inverted the bands.", "With spin–orbit coupling a gap in r²SCAN+rVV10 is usually too narrow, unless the bands are inverted, so it needn't be nearer the real one than the gap without.", "r²SCAN+rVV10 can choose the wrong magnetic order, or give one to a crystal that really has none."], "caution": "Some of these results are doubtful; see the notes after them.", "values": {"sites": {"Tl": {"Vzz_1e21_V_per_m2": 6.2, "asymmetry": 0.2}, "Cu": {"Vzz_1e21_V_per_m2": 1.89, "asymmetry": 0.88, "Vzz_axis": "along c", "isotope": "63Cu", "quadrupole_coupling_size_MHz": 10.0, "highest_NQR_line_MHz": 5.63}, "Pu": {"Vzz_1e21_V_per_m2": null}, "Se1": {"Vzz_1e21_V_per_m2": -1.86, "asymmetry": 0.18}, "Se2": {"Vzz_1e21_V_per_m2": -12.4, "asymmetry": 0.92}, "Se3": {"Vzz_1e21_V_per_m2": 5.31, "asymmetry": 0.55}}}, "structure": {"cell": {"a": 4.137, "b": 14.379, "c": 14.234}, "sites": [["Tl", "4c", 0, 0.1107, 0.25], ["Cu", "4c", 0, 0.841, 0.25], ["Pu", "8f", 0, 0.367, 0.0612], ["Se", "4a", 0, 0, 0], ["Se", "4c", 0, 0.4359, 0.25], ["Se", "8f", 0, 0.2632, 0.6154]], "relaxed_in": "r²SCAN+rVV10", "starting_structure": "a calculated one from the Alexandria database"}, "ground_state": {"method": "r²SCAN+rVV10", "program": "dft", "energy_above_hull_meV_per_atom": 3, "magnetic_order": "antiferromagnetic"}, "notes_on_the_results": {"notes": ["In 10²¹ V/m², Vzz comes out as +10.1 (asymmetry 0.50) at Pu. That isn't given as a value, since the f shell may be partly filled, and this calculation can't be relied on for which of its orbitals are filled.", "By Löwdin's projections, Cu's d orbitals hold 9.77 electrons, and dxy + dx²−y² − (dxz + dyz)/2 − dz² is +0.04, with z along the axis of Vzz. These counts move charge from anions to cations, so they compare only between sites with like neighbours, and to about 0.03 electron. A positive imbalance makes Vzz more positive, but uneven p orbitals, which aren't counted, often outweigh it.", "Where the asymmetry is near 1, Vzz's sign and axis say little.", "The remaining notes are on the crystal's structure and ground state.", "The ground state's moments on plutonium are the spins alone, without the orbital moments that spin–orbit coupling brings. The real moments on plutonium, and their order, may be quite different, or they may vanish."]}, "run_times": {"this_property": ["r²SCAN+rVV10 single point with electric field gradients (32 atoms, 48 k-points, spin-polarised): 3.6 min on 16 vCPUs (Intel Xeon).", "r²SCAN+rVV10 single point (32 atoms, 48 k-points, spin-polarised): 6.9 min on 16 vCPUs (Intel Xeon).", "Together these used 2.8 vCPU-hours."]}}